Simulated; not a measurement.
{"formula": "Mn3W(PO4)6", "space_group": "R3", "property": "orbital make-up of the electronic states", "method": {"name": "r²SCAN+U (U = 1.7 eV on Mn and 3 eV on W), with Löwdin's projections of the states", "program": "our DFT code", "known_error": "In our tests on eleven compounds of Cr to Ni, VASP's U, which acts on other orbitals than our DFT code's, gave the d states 1 to 9 points more of the valence edge, in one made the lowest empty state another band's, and moved the d states' centre up by up to 0.4 eV and the anion's p down by up to 0.6 in the five where those were compared, while another choice of orbitals often changes a share by 10 to 60% of itself."}, "notes": ["Our DFT code projects the states on free atoms' orbitals, made orthogonal by Löwdin's method, and our own script averages over energy, so counts and shares are approximate.", "A shell's centre is the mean energy of the middle 80% of its filled states, over all its element's atoms, and its marks are the means around their 10% and 90% points. Its count includes its share of the bonds, so a formally empty shell has one too.", "What a shell has below the lowest energy that is counted, as in the 2s bands of N, O and F, is left out, so its count can be short.", "Energies are from the valence-band top, and states are counted down to −12 eV. A shell may have gaps between its marks, so its centre is a mean and needn't be a level. Weight in a distant band can pull a mark far out, and the centre too.", "The U lowers the filled states of the shell that it acts on and raises the empty ones, so these figures depend on its size.", "The shares of the highest filled and the lowest empty state are means over any states that are degenerate with them. Those within 0.3 eV can differ, since a flatter band nearby can outweigh that state.", "The rest of the states lies in shells that aren't named, such as most elements' outer s, or in no orbital, as between the atoms. Most metals' empty p shells aren't projected on, so their neighbours' counts and shares take in part of that weight.", "These states are calculated without spin–orbit coupling, which would split W 5d.", "The remaining notes are on the crystal's structure and ground state.", "In our tests on oxides, the gap in r²SCAN with a U missed measured ones by 0.5 eV on average, and was about as often too wide as too narrow.", "r²SCAN+U can choose the wrong magnetic order, or give one to a crystal that really has none."], "caution": "The crystal's structure or ground state is in some doubt; see the notes after the results.", "structure": {"cell": {"a": 8.169, "c": 21.619}, "sites": [["Mn", "3a", 0, 0, 0], ["Mn", "3a", 0, 0, 0.2124], ["Mn", "3a", 0, 0, 0.5078], ["W", "3a", 0, 0, 0.7193], ["P", "9b", 0.0037, 0.291, 0.6057], ["P", "9b", 0.0099, 0.7302, 0.1107], ["O", "9b", -0.0149, 0.8045, 0.7693], ["O", "9b", 0.0845, 0.2202, 0.2617], ["O", "9b", 0.0854, 0.218, 0.556], ["O", "9b", 0.0125, 0.817, 0.0485], ["O", "9b", 0.1468, 0.4766, 0.3342], ["O", "9b", 0.1999, 0.7469, 0.8292], ["O", "9b", 0.1401, 0.5001, 0.6137], ["O", "9b", 0.2034, 0.7558, 0.1234]], "relaxed_in": "r²SCAN+U (U = 1.7 eV on Mn and 3 eV on W)", "starting_structure": "a calculated one from the Materials Project"}, "values": {"filled_shells": {"Mn 3d": {"electrons_per_atom": 4.7, "centre_eV": -4.15, "lower_mark_eV": -6.5, "upper_mark_eV": -1.1}, "W 5d": {"electrons_per_atom": 3.0, "centre_eV": -5.57, "lower_mark_eV": -9.3, "upper_mark_eV": -2.2}, "P 3p": {"electrons_per_atom": 1.0, "centre_eV": -5.17, "lower_mark_eV": -7.2, "upper_mark_eV": -2.0}, "O 2p": {"electrons_per_atom": 5.0, "centre_eV": -3.0, "lower_mark_eV": -6.9, "upper_mark_eV": -0.5}}, "shares_within_0.3_eV_of_the_valence_band_top_percent": {"O 2p": 95, "Mn 3d": 3, "the rest": 2}, "shares_within_0.3_eV_of_the_conduction_band_bottom_percent": {"Mn 3d": 53, "O 2p": 30, "W 5d": 4, "P 3p": 2, "the rest": 11}, "shares_of_the_highest_filled_state_percent": {"O 2p": 96, "Mn 3d": 3, "the rest": 1}, "shares_of_the_lowest_empty_state_percent": {"Mn 3d": 55, "O 2p": 29, "P 3p": 2, "W 5d": 2, "the rest": 12}, "other_spins_edge_below_the_valence_band_top_eV": 0.02, "other_spins_edge_above_the_conduction_band_bottom_eV": 0.17, "top_and_bottom_have_opposite_spins": false}, "ground_state": {"method": "r²SCAN+U", "program": "our DFT code", "energy_above_hull_meV_per_atom": 10, "magnetic_order": "ferrimagnetic"}, "notes_on_the_results": {"notes": ["The remaining notes are on the crystal's structure and ground state.", "The crystal's relaxation moved far from the starting structure."]}, "run_times": {"this_property": ["Our DFT code, r²SCAN+U single point with density of states (34 atoms, 4×4×4 k-mesh, 9×9×9 k-mesh for the density of states, spin-polarised): 3.6 min on 16 vCPUs (AMD EPYC)."]}}